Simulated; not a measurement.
{"formula": "Mg3HgS4", "space_group": "Pmn2_1", "property": "point defect", "of": {"defect": "Al on Mg's site", "site": ["Mg", "2a", 0, 0.1684, 0]}, "method": {"name": "DD-RSH-CAM supercell at one k-point, with the atoms held where r²SCAN left them after a search in PBEsol, and corrected for its size", "program": "VASP 6.6.1, with our DFT code for the band gap and the permittivities, and pydefect 0.10.1 for the correction", "known_error": "Seventeen donors' levels were 0.19 eV from measured ones on average, but the six deeper than 0.1 eV were 0.4 off and the worst 1.7."}, "notes": ["This Al has its usual valence at a charge of +1, so at −3 the last electrons may be trapped on the host's atoms beside it. Only the nearest neighbours are listed, so longer bonds may be left out.", "The remaining notes are on the crystal's structure and ground state.", "The gap in r²SCAN is typically 20 to 30% too narrow, by our tests."], "caution": "Some of these results are doubtful; see the notes after them.", "values": {"host_band_gap_eV": 4.06, "stable_charges": null, "transition_levels": [{"charges": "+1/-1", "above_valence_band_eV": null, "below_conduction_band_eV": null}, {"charges": "-1/-3", "above_valence_band_eV": null, "below_conduction_band_eV": null}]}, "structure": {"cell": {"a": 8.114, "b": 7.025, "c": 6.585}, "sites": [["Mg", "2a", 0, 0.1684, 0], ["Mg", "4b", 0.2501, 0.6662, 0.0005], ["Hg", "2a", 0, 0.8333, 0.4975], ["S", "2a", 0, 0.1791, 0.6277], ["S", "2a", 0, 0.8351, 0.1064], ["S", "4b", 0.2413, 0.3389, 0.1282]], "relaxed_in": "r²SCAN", "starting_structure": "a calculated one from the Alexandria database"}, "ground_state": {"method": "r²SCAN", "program": "our DFT code", "energy_above_hull_meV_per_atom": 29, "magnetic_order": "none"}, "notes_on_the_results": {"notes": ["Charges from +1 to −3 were calculated, in a supercell of 48 atoms whose images lie 9.6 Å apart. There, at one mean-value k-point, away from Γ, VASP relaxed 18 defect structures with PBEsol, and then, with r²SCAN, the best at each charge that the defect held. A relaxation stops, often at its first step in the second functional, once it is predicted to gain under 4 meV more in the first or 8 meV in the second, and that gain is counted. One that runs out of steps may have up to 50 meV left. The size correction (after Kumagai and Oba) uses a static permittivity of 8.0 to 8.7 by axis. Of two sites it is on the one that is lowest at a charge of +1, by 0.01 eV in PBEsol. Its other charges were started only there, and on another site its levels may differ.", "VASP then ran DD-RSH-CAM on six of the defect's structures and on the perfect cell, with the atoms held. Those are the states that were stable in r²SCAN or might become so, and the hybrid hasn't tested any other charge. The valence-band top is the perfect cell's highest level, moved by r²SCAN's step from its k-point to the true top, and the gap of 4.1 eV is DD-RSH-CAM's by our DFT code. These values leave out spin–orbit coupling, which hardly changes the ground state's gap. DD-RSH-CAM's share of exact exchange falls from 100% at short range to 22% at long range, which is the inverse of the crystal's electronic permittivity, and is half way between at 0.4 Å.", "As the Fermi level rises through the gap, the defect's charge seems to go from +1 to −1, then −3. (+1/−1) isn't settled: at a charge of 0, the study in r²SCAN, with self-interaction taken out, traps its electron, and the hybrid binds it less than that study does, and by under 0.6 eV if at all, on a structure from that study. Whatever that state's energy, the charges +1 and −1 cross 3.79 eV above the valence-band top and 0.26 eV below the conduction-band bottom, so the donor level is at least that deep. The charge of −1 may not be stable at all, since the state at a charge of 0 may lie lower. (−1/−3) isn't settled, and came out 4.03 eV above the valence-band top and 0.03 eV below the conduction-band bottom. It takes more than one electron at once (negative U), and there the charge −2 lies 0.19 eV higher.", "Counting from the valence-band top, the study from r²SCAN's energies, in HSE06's gap of 3.2 eV, has (+1/0) at 2.77 eV. That puts (+1/0) 0.45 eV below HSE06's conduction-band bottom. That study's energy at a charge of 0 isn't plain r²SCAN's, whose self-interaction tends to spread a carrier. The trapped electron's energy is taken from its orbital, as calculated in the same structure without that carrier.", "At a charge of +1, it has 4 S at 2.29 Å, where Mg had 4 S at 2.45 Å. At a charge of −1, it has 4 S at 2.21 to 2.28 Å, where Mg had 4 S at 2.45 Å, and one Hg atom has moved 1.6 Å off its site. At a charge of −3, it has 4 S at 2.18 to 2.28 Å, where Mg had 4 S at 2.45 Å, and lies 0.5 Å off the site, and one S atom has moved 1.6 Å off its site.", "With self-interaction taken out, the study in r²SCAN traps an electron 0.45 eV from the conduction-band bottom, at a charge of 0. Methods can differ by half an eV or more on such a carrier, even on one structure.", "At a charge of −1 and −3 at least one starting structure didn't settle, or rearranged the whole cell, and is left out. That near the conduction-band bottom, and at so high a charge, (−1/−3) may not lie in the gap at all, given the error of the correction for the cell's size.", "These further numbers aren't settled. A state at a charge of 0 isn't counted, since a carrier is bound less than in r²SCAN with its self-interaction taken out. If it is counted, then by DD-RSH-CAM's own states, at +1, 0, −1, −2 and −3, the metastable (+1/0) lies 0.15 eV below the conduction-band bottom.", "No starting structure put a second electron into the first one's distortion, so a state with two may lie lower than any here, which would deepen its level or add one."]}, "run_times": {"this_property": ["Our DFT code, r²SCAN DFPT permittivity and Born charges with their ground state (16 atoms, 48 k-points, further k-points of its own for the field's response): 29 s on 16 vCPUs (AMD EPYC).", "Our DFT code, RPA@r²SCAN dielectric matrix at one q-point with its ground state (16 atoms, 2 k-points, 1,566 empty bands, 150 eV screening cutoff): 45 s on 16 vCPUs (AMD EPYC).", "Our DFT code, DD-RSH-CAM single point (16 atoms, 36 k-points): 2.4 min on 16 vCPUs (AMD EPYC).", "Our DFT code, r²SCAN single point (16 atoms, 36 k-points): 15 s on 4 vCPUs (AMD EPYC).", "Our DFT code, HSE06 single point (16 atoms, 36 k-points): 96 s on 16 vCPUs (AMD EPYC).", "Our DFT code, r²SCAN single point with band energies (16 atoms, 54 k-points, bands at 4 k-points): 17 s on 4 vCPUs (AMD EPYC).", "Our DFT code, r²SCAN DFPT Γ-point phonons, permittivity and Born charges with their ground state (16 atoms, 48 k-points, further k-points of its own for the field's response): 66 s on 16 vCPUs (AMD EPYC).", "pydefect, finite-size charge corrections, 30 runs: 2 to 4 s each on 4 vCPUs, summing to 68 s.", "Its runs, timed or not, include those on the perfect crystal, and the semilocal search for the defect's structures."]}}